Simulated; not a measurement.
{"material": "amorphous Sb₁₉As₉Se₇₂", "nominal_atomic_percent": {"As": 9.0, "Sb": 19.0, "Se": 72.0}, "how_its_cells_were_made": "A learned potential (a NEP) cooled 6 melts of about 100 atoms (starting temperature 1200 K) at 0.7 K/ps, under 0.3 GPa, and another, PET-MAD, annealed them. VASP, in r²SCAN+rVV10 without spin, then relaxed each glass's atoms and volume at 0 K. The melts were cooled under a load, which was chosen to bring six trial glasses near their measured densities. So fast a quench leaves more disorder than a real glass has, and the composition may really crystallise or unmix.", "cell": "Number 1 of 6. One cell's values scatter about the glass's.", "atoms_in_the_cell": {"As": 9, "Sb": 19, "Se": 72}, "structure": {"method": "A learned potential's quench, last relaxed in r²SCAN+rVV10 by our DFT code.", "cubic_cell_side_angstrom": 14.371, "positions_angstrom": {"As": [[0.29, 7.45, 6.97], [8.81, 12.77, 9.14], [6.5, 9.76, 10.38], [4.89, 10.65, 0.11], [11.6, 1.83, 0.68], [13.67, 13.27, 2.33], [13.84, 10.31, 8.23], [7.59, 6.88, 13.86], [7.13, 3.25, 5.83]], "Sb": [[5.92, 10.9, 4.92], [2.79, 8.72, 4.69], [9.39, 2.96, 3.16], [2.24, 12.58, 3.14], [3.54, 2.06, 10.49], [2.44, 2.08, 1.57], [4.71, 0.76, 4.5], [7.79, 1.95, 10.05], [10.27, 9.38, 10.23], [14.12, 3.19, 11.18], [5.67, 7.84, 7.22], [4.3, 4.89, 3.72], [5.41, 5.63, 10.64], [13.07, 13.77, 10.52], [8.48, 8.08, 2.71], [1.47, 5.35, 14.03], [10.36, 4.69, 10.97], [12.44, 7.47, 12.89], [12.18, 8.86, 3.87]], "Se": [[6.48, 0.87, 8.0], [13.03, 12.28, 0.21], [8.44, 10.78, 11.42], [1.55, 12.8, 7.79], [12.22, 6.47, 10.51], [2.03, 0.52, 4.32], [0.85, 3.67, 6.95], [0.54, 11.32, 6.23], [13.55, 1.24, 2.19], [14.18, 9.51, 2.16], [13.99, 3.04, 5.05], [3.2, 6.34, 5.66], [7.01, 4.9, 8.62], [12.08, 1.95, 5.86], [0.05, 0.84, 12.24], [5.92, 12.39, 13.11], [10.92, 11.59, 8.93], [12.51, 8.57, 7.17], [4.24, 0.43, 8.59], [2.36, 13.38, 0.67], [1.7, 6.34, 11.64], [11.2, 13.37, 13.62], [4.98, 12.62, 3.12], [9.17, 2.29, 13.32], [11.83, 12.14, 3.48], [13.47, 6.52, 4.05], [10.41, 3.54, 5.54], [8.79, 14.14, 11.14], [4.59, 3.3, 5.81], [8.08, 6.91, 11.6], [2.52, 11.12, 0.0], [1.87, 4.2, 3.02], [4.98, 2.01, 2.22], [3.13, 3.36, 13.7], [0.62, 8.15, 12.73], [10.05, 0.7, 2.17], [0.7, 7.33, 2.49], [13.98, 5.35, 7.97], [10.8, 8.5, 1.67], [5.39, 11.77, 9.55], [8.08, 3.61, 0.45], [9.49, 11.91, 0.25], [3.92, 9.89, 6.8], [8.28, 10.7, 3.37], [9.87, 13.69, 5.71], [2.28, 13.0, 11.32], [7.57, 1.31, 4.45], [5.51, 5.6, 14.31], [9.26, 5.64, 8.73], [14.37, 0.1, 8.26], [4.14, 8.92, 12.9], [9.86, 0.25, 7.86], [4.29, 7.64, 9.36], [7.62, 4.91, 4.1], [5.11, 8.93, 3.45], [3.58, 4.31, 9.26], [11.85, 2.68, 10.01], [3.39, 11.01, 10.57], [5.82, 2.2, 11.71], [7.6, 9.07, 0.26], [11.91, 9.93, 12.18], [1.02, 8.68, 8.98], [7.48, 13.06, 0.42], [11.5, 3.99, 1.85], [9.62, 7.9, 5.34], [9.41, 5.65, 0.63], [7.59, 9.32, 8.29], [13.48, 4.19, 13.52], [4.06, 7.38, 0.4], [12.13, 12.76, 5.71], [9.46, 10.26, 5.45], [0.23, 11.79, 11.28]]}}, "density": {"method": "The volume that VASP's r²SCAN+rVV10 gave after the learned potential's quench.", "known_error": "It was about 4% under the measured density in 32 chalcogenide glasses and films.", "g_per_cm3": 4.85}, "thermal_conductivity": {"method": "Calculated by the harmonic theory of Allen and Feldman, in r²SCAN+rVV10 without spin, by our plane-wave PAW DFT code. That relaxed the cell's atoms again at its volume, to 0.003 eV/Å, and found its force constants by perturbation theory, at 300 eV and Γ. They were interpolated to 4×4×4 wavevectors. The long-ranged forces of the Born charges are left out in this cell, where the filled and empty levels at that k-point, which may be a defect's, lie within 0.5 eV, and the levels there are smeared by 0.05 eV. A mode's diffusivity sums its couplings to the others by the heat flux, and we gave that sum's delta function a Gaussian's standard deviation of 0.34 meV, which is four spacings of the lower half of the modes. The modes have Bose–Einstein statistics, and the structure is frozen at every temperature. Anharmonicity, the long free paths of sound waves, any electrons' heat and a film's interfaces are left out.", "known_error": "It usually reads low, and it failed its check on changes. For about 35 chalcogenide glasses and films at room temperature, it gave a median of about 0.75 of the measured value, and 0.6 to 1.15 for eight in ten. Most bulk selenides read about 0.7, as did Ge₂Sb₂Te₅, the best-measured film, while one laboratory's films and two Te-rich glasses mostly read high. It followed the changes among bulk Ge–Ga–Se glasses, but among like tellurides it did worse than assuming none. Other temperatures are unchecked, and many such glasses soften or crystallise below 600 K.", "cautions": ["Some of these results are doubtful; see the notes after them."], "at_300_k_w_per_m_k": 0.154, "along_x_y_and_z_at_300_k_w_per_m_k": [0.173, 0.164, 0.125], "by_temperature_w_per_m_k": {"100 K": 0.142, "150 K": 0.149, "200 K": 0.152, "250 K": 0.153, "300 K": 0.154, "400 K": 0.155, "500 K": 0.155, "600 K": 0.156}, "notes_on_the_results": {"cautions": ["In this cell, some interpolated modes away from Γ are imaginary, and are left out."]}}, "run_times": ["r²SCAN+rVV10 relaxation, perturbation theory and Allen–Feldman sums in our DFT code (100 atoms): 1,213 s on 16 vCPUs (AMD EPYC)."]}